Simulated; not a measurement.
{"property": "binding of a point defect to a dislocation", "host": "CdTe", "host_structure": "zinc-blende", "dislocation": "30° Shockley partial", "burgers_vector": "1/6⟨112⟩, 2.68 Å long", "line": "⟨110⟩", "glide_plane": "{111}", "core": "Cd core", "form": "glide set, unreconstructed", "defect": "Fe in place of Cd", "series": ["Substitutes for Cd, and its vacancy, at the 30° Shockley partial (Cd core) in CdTe, by defect", "Fe in place of Cd at the dislocations of CdTe, by dislocation"], "definition": "The defect's energy in the perfect crystal less that at its best place found at the core, each over the same cell without it, so that a positive value means attraction. The defect is defined by the atoms added and removed, and may take any shape. The main value has the Fermi level at the middle of each method's own gap, and on each side the charge that HSE06 makes stable there, among those found. The cores' own bands keep their filling.", "cell": "A periodic cell of 576 atoms, 18.5 Å long along the line, has two straight dislocations of opposite sign, joined by a ribbon of intrinsic stacking fault. Each lies 22 Å from the nearest other, and the cell was strained to cancel its mean stress, except along the line. The two cores are chemically unlike, and can carry opposite charges, which shifts each one's electrostatic potential. One dislocation takes the defect.", "method": "Plane-wave PAW DFT in our DFT code, at 0 K, with no vibrations or spin–orbit coupling. Every run has a cutoff of 330 eV (the middle of its fade, and below the program's default for many elements), with our DFT code's larger frozen core for Cd and Te, and Gaussian smearing of 0.01 eV. r²SCAN relaxed the structures, at its own lattice. The values in HSE06 and a dielectric-dependent r²SCAN hybrid (13.3% exact exchange, which is 1/ε∞ in r²SCAN) are single points on those. Each supercell's energy follows our DFT code's search for lower electronic states, magnetic ones included. The exceptions are these runs, which lacked the memory for it, and began from r²SCAN's moments, or had no spin where it had none: HSE06 at the core, at the charge 0 and −1; HSE06 in the perfect crystal, at the charge 0; the dielectric-dependent r²SCAN hybrid at the core, at the charge 0. Of those, each open shell was also run with its total moment 2 μB higher, and where possible lower, and takes the lowest energy. The reference is a perfect supercell of 576 atoms with the same length along the line. Forces are under 0.02 eV/Å, at the k-point (¼, ¼, ¼). Charged cells have Kumagai and Oba's correction, with r²SCAN's static permittivity (a mean of 10.7), and the two cells are aligned by the potential at the atoms farthest from the cores. A charge counts only where our own test finds its carriers bound to the defect, and not spread through the cell or along a core. A carrier that only a hybrid's own relaxation would trap is missed.", "search": "At the core the learned potential PET-OMat made 56 relaxations, from unlike sites and from random leaps. At each charge of the main search another learned potential relaxed 35 starts. DFT relaxed 11 structures: the lowest of those and some sites picked for their strain or bonding, and at other charges its own lowest and some with a bond opened. The perfect crystal was searched likewise, with 5 in DFT.", "known_errors": "This kind of calculation missed its small check against measurements. In Si, r²SCAN binds neutral O 44% and neutral B 90% more strongly than measured, and neutral Au 53% more weakly, though measurements average over sites. A weaker check of sites, mostly against images of nitride alloys, passed with 9 of 10: in eight cases in GaN, AlN and diamond (four from one experiment) r²SCAN puts the solute on the observed side of the core, as its size alone would, and in GaN it picks the dislocation that gathers more Al, but not the one that gathers more Mg. Binding energies in other hosts, and the charge levels, are unchecked. In 15 repeats, a cell with 1.8 times the atoms changed r²SCAN's binding by 0.025 eV (3%) on average, and by up to 0.08 eV (20%) for a charged dopant in GaAs. In 5, a longer line changed it by 0.016 eV (1%) on average. In 29 random cases, two searches from different seeds, one twice as wide and neither with exchanges of atoms, gave main values within 0.05 eV in 25. For a vacancy and an interstitial in SiC they differed by 0.6 and 0.7 eV (19 and 66%). In 6 cases the energy at some charge differed by over 0.1 eV, so the other charges and the levels are less sure. On 67 bindings in 14 semiconductors, r²SCAN in VASP differed by 0.024 eV (2%) on average, and at most by 0.18 eV (43%), for Cu in InP. That leaves out five in which VASP ended in another spin state, and those in which it gave no value. In 58 tests of r²SCAN, PBEsol and RPBE on small cells, these settings gave forces within 0.5% of those at 600 eV with the default cores.", "charge": {"at_the_core": 0, "in_the_perfect_crystal": 0}, "by_charge": {"+2": {"r²SCAN at the core": "leaves holes in a band", "r²SCAN in the perfect crystal": "leaves holes in a band"}, "+1": {"r²SCAN at the core": "not calculated", "r²SCAN in the perfect crystal": "4 Te at 2.63–2.64 Å, 5.0 μB"}, "0": {"r²SCAN at the core": "4 Te at 2.64–2.69 Å, 4.0 μB", "r²SCAN in the perfect crystal": "4 Te at 2.68 Å, 4.0 μB", "binding_eV": {"r²SCAN": 0.09, "HSE06": 0.05}}, "−1": {"r²SCAN at the core": "4 Te at 2.62–2.64 Å, 3.0 μB, but not stable while the clean core is neutral, so the core itself may hold these carriers", "r²SCAN in the perfect crystal": "leaves electrons in a band"}, "−2": {"r²SCAN at the core": "leaves electrons in a band", "r²SCAN in the perfect crystal": "leaves electrons in a band"}}, "charge_levels": {"about": "Transitions between the charges that count, in eV above the perfect crystal's valence edge, so with no shallow, hydrogen-like ones. HSE06 has only the charges that r²SCAN makes stable, or nearly so, in or near its gap, at the core or in the crystal. The core's are given only within the window in which the clean core stays neutral, as judged by the clean array's bands and by opening or forming a bond to trap two carriers, with like trials of one.", "r²SCAN": {"crystal's_gap": 1.17, "in_the_perfect_crystal": {"+1/0": 0.22}, "window": [0.36, 1.12], "at_the_core": "none found", "binding_eV_with_the_Fermi_level_at_the_window's_ends": [0.09, 0.09]}, "HSE06": {"crystal's_gap": 1.52, "in_the_perfect_crystal": "none found", "window": [0.38, 1.46], "at_the_core": "none found", "binding_eV_with_the_Fermi_level_at_the_window's_ends": [0.05, 0.05]}}, "by_place": {"about": "r²SCAN's binding at each unlike place that it relaxed, with the charge 0 there and in the perfect crystal.", "columns": ["x from the core's middle (Å)", "y", "the clean site's volume (% over the crystal's)", "nearest atoms", "binding (eV)"], "rows": [[-1.4, 3.8, -2.0, "4 Te at 2.64–2.69 Å", 0.09], [2.7, 3.7, -2.0, "4 Te at 2.64–2.69 Å", 0.06], [0.0, 0.2, 15.4, "3 Te at 2.59–2.60 Å", 0.01], [-11.4, -11.5, 0.0, "4 Te at 2.68 Å", 0.0, "between the dislocations"]]}, "structures_in_r²SCAN": {"about": "Of the main states. Atoms are given in Å from the guest, with z along the line, and at the core y normal to {111}. The crystal's nearest neighbours are 2.84 Å apart. A Löwdin charge depends on its basis, and suits only a comparison of the two places.", "clean_core": {"period_ang": 4.64, "in_9.27_ang_of_line": {"rings_of_3_4_5_or_7_atoms": {}, "atoms_without_their_four_usual_neighbours": {"Cd bonded to 3 Te": 2}}, "shortest_and_longest_bonds_ang": {"Cd–Te": [2.75, 2.91]}, "least_and_greatest_bond_angle_deg": [93, 125]}, "at_the_core": {"ang_from_the_core's_middle": 4.0, "side": "the extra half-plane's (compressed)", "clean_site's_Voronoi_volume_percent_over_the_crystal's": -2.0, "clean_site's_neighbours": {"Te": 4}, "nearest_atoms": "4 Te at 2.64–2.69 Å", "ang_off_its_site": 0.02, "host_atoms_that_moved_over_0.3_bonds": 0, "Lowdin_charge_e": 0.91, "moment_added_to_the_cell_muB": 4.0, "guest's_Hirshfeld_moment_muB": 3.45, "atoms": ["Fe 0.00 0.00 0.00", "Te 0.04 2.64 -0.05", "Te -2.43 -1.02 0.24", "Te 1.29 -0.83 2.17", "Te 1.32 -0.82 -2.20", "Cd -3.88 -0.10 -2.07", "Cd 1.36 -3.59 2.20", "Cd 1.36 -3.58 -2.34", "Cd 4.04 -0.02 1.97", "Cd -1.31 3.68 2.26", "Cd -2.36 -3.85 0.54", "Cd -1.31 3.70 -2.32", "Cd 2.69 3.68 -0.23", "Cd 0.01 0.01 -4.59", "Cd 0.00 0.01 4.60", "Cd -3.90 -0.11 2.52", "Cd 4.04 -0.02 -2.62"]}, "in_the_perfect_crystal": {"nearest_atoms": "4 Te at 2.68 Å", "ang_off_its_site": 0.01, "host_atoms_that_moved_over_0.3_bonds": 0, "Lowdin_charge_e": 0.92, "moment_added_to_the_cell_muB": 4.0, "guest's_Hirshfeld_moment_muB": 3.48, "relaxation_volume_from_the_cell's_pressure_ang3": -14.5, "atoms": ["Fe 0.00 0.00 0.00", "Te -0.02 2.68 0.00", "Te 1.27 -0.90 2.18", "Te -2.53 -0.88 0.00", "Te 1.27 -0.90 -2.18", "Cd -2.65 -3.73 0.00", "Cd 2.64 3.74 0.00", "Cd 3.97 0.00 -2.30", "Cd 1.32 -3.74 2.30", "Cd 3.97 0.00 2.30", "Cd 0.00 0.00 4.59", "Cd 1.32 -3.74 -2.30", "Cd 0.00 0.00 -4.59", "Cd -3.98 0.00 2.29", "Cd -1.33 3.75 2.29", "Cd -1.33 3.75 -2.29", "Cd -3.98 0.00 -2.29"]}}, "run_times": ["r²SCAN relaxation of the host alone in the dipole's cell, with a search for lower electronic states, in our DFT code (576 atoms): 81 s on one H200.", "a search of a defect's sites and shapes, with the learned potential PET-OMat, 2 runs (576 atoms): 97 to 118 s each on 16 vCPUs (AMD EPYC).", "r²SCAN relaxation of the defect in the dipole's cell, with a search for lower electronic states, in our DFT code, 11 runs (576 atoms): 158 to 411 s each on one H100.", "relaxations with a learned potential, and not DFT, 9 runs (576 atoms): 3 to 6 s each on one shared H100.", "HSE06 single point of the defect in the dipole's cell, with a search for lower electronic states, in our DFT code, which lacked memory, which ended unfinished, 2 runs: 5,404 to 6,616 s each on 32 vCPUs (AMD EPYC, Intel Xeon).", "HSE06 single point of the defect in the dipole's cell, with no search for lower electronic states, in our DFT code, 2 runs (576 atoms): 501 to 689 s each on one H100.", "HSE06 single point of the defect in the dipole's cell, at another total spin and with no search for lower electronic states, in our DFT code, 4 runs (576 atoms): 283 to 664 s each on one H100.", "HSE06 single point of the host alone in the dipole's cell, with a search for lower electronic states, in our DFT code (576 atoms): 143 s on one H200.", "r²SCAN relaxation of carriers that the clean core traps, in the dipole's cell, with a search for lower electronic states, in our DFT code, 2 runs (576 atoms): 77 to 381 s each on one H200.", "r²SCAN relaxation of carriers that the clean core traps, in the dipole's cell, with a search for lower electronic states, in our DFT code, 4 runs (576 atoms): 81 to 231 s each on one H100.", "dielectric-dependent r²SCAN hybrid single point of the defect in the dipole's cell, with a search for lower electronic states, in our DFT code, which lacked memory, which ended unfinished: 3,578 s on 32 vCPUs (AMD EPYC).", "dielectric-dependent r²SCAN hybrid single point of the defect in the dipole's cell, with no search for lower electronic states, in our DFT code (576 atoms): 329 s on one H100.", "dielectric-dependent r²SCAN hybrid single point of the defect in the dipole's cell, at another total spin and with no search for lower electronic states, in our DFT code, 2 runs (576 atoms): 260 to 559 s each on one H100.", "dielectric-dependent r²SCAN hybrid single point of the host alone in the dipole's cell, with a search for lower electronic states, in our DFT code (576 atoms): 204 s on one H200.", "r²SCAN relaxation of the host alone in the perfect supercell, with a search for lower electronic states, in our DFT code (576 atoms): 61 s on one H100.", "r²SCAN relaxation of the defect in the perfect supercell, with a search for lower electronic states, in our DFT code, 5 runs (576 atoms): 124 to 385 s each on one H100.", "HSE06 single point of the defect in the perfect supercell, with a search for lower electronic states, in our DFT code (576 atoms): 1,425 s on one H100.", "HSE06 single point of the host alone in the perfect supercell, with a search for lower electronic states, in our DFT code (576 atoms): 135 s on one H200.", "HSE06 single point of the defect in the perfect supercell, with a search for lower electronic states, in our DFT code, which lacked memory, which ended unfinished: 2,998 s on 32 vCPUs (AMD EPYC).", "HSE06 single point of the defect in the perfect supercell, with no search for lower electronic states, in our DFT code (576 atoms): 413 s on one H100.", "HSE06 single point of the defect in the perfect supercell, at another total spin and with no search for lower electronic states, in our DFT code, 2 runs (576 atoms): 106 to 649 s each on one H100.", "dielectric-dependent r²SCAN hybrid single point of the defect in the perfect supercell, with a search for lower electronic states, in our DFT code (576 atoms): 1,465 s on one H100.", "dielectric-dependent r²SCAN hybrid single point of the host alone in the perfect supercell, with a search for lower electronic states, in our DFT code (576 atoms): 201 s on one H200."]}